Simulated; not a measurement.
{"formula": "HgGa4P4Se", "space_group": "R3m", "property": "dielectric response", "method": {"name": "r²SCAN perturbation theory, at 0 K", "program": "dft", "known_error": "In our tests against measurements, in r²SCAN, electronic permittivities of main-group and closed-shell compounds were typically 4% too high (65 crystals), and static ones under 20 were 4% off (85, mostly measured at room temperature)."}, "notes": ["In our tests on crystals that have gaps under 1.5 eV and no Pb or Bi, the electronic permittivity was up to 40% off.", "The indices and the reflectance, at normal incidence, hold well below the gap and above the vibrations, and the polarisability is by Clausius and Mossotti's relation. A single permittivity is a mean over directions, and the single index and the reflectance follow from the mean electronic permittivity. The principal indices are listed lowest first, and the birefringence is their spread.", "Tensors have x along a and y in the plane of a and b, and a Born tensor is that of the atom at its site's listed position, with a row for each direction of the field. An element's sites are numbered in the structure's order.", "The listed frequencies are harmonic, at Γ and transverse, with each degenerate set given once. Stability away from Γ wasn't calculated.", "The static permittivity is for a cell that keeps its shape, so it leaves out any part from a piezoelectric strain.", "The values leave out spin–orbit coupling.", "The remaining notes are on the crystal's structure and ground state.", "With spin–orbit coupling a gap in r²SCAN is usually too narrow, so it needn't be nearer the real one than the gap without."], "caution": "Some of these results are doubtful; see the notes after them.", "structure": {"cell": {"a": 3.904, "c": 49.27}, "sites": [["Hg", "3a", 0, 0, 0], ["Ga", "3a", 0, 0, 0.1919], ["Ga", "3a", 0, 0, 0.398], ["Ga", "3a", 0, 0, 0.5885], ["Ga", "3a", 0, 0, 0.795], ["P", "3a", 0, 0, 0.0494], ["P", "3a", 0, 0, 0.2399], ["P", "3a", 0, 0, 0.4461], ["P", "3a", 0, 0, 0.843], ["Se", "3a", 0, 0, 0.6374]], "relaxed_in": "r²SCAN", "starting_structure": "a calculated one, made by putting other elements into a structure from the Materials Project or the Crystallography Open Database and relaxing it with the learned potential PET-OMat"}, "values": {"static_permittivity": 14.0, "electronic_permittivity": 9.78, "ionic_permittivity": 4.19, "refractive_index": 3.13, "principal_refractive_indices": [3.09, 3.09, 3.201], "birefringence": 0.11, "reflectance_below_the_gap": 0.266, "electronic_polarisability_Å3_per_formula_unit": 38.6, "static_permittivity_tensor": [[14.5, 0, 0], [0, 14.5, 0], [0, 0, 12.9]], "electronic_permittivity_tensor": [[9.55, 0, 0], [0, 9.55, 0], [0, 0, 10.2]], "born_charges_e": [{"site": "Hg", "mean": 2.32, "tensor": [[2.44, 0, 0], [0, 2.44, 0], [0, 0, 2.07]]}, {"site": "Ga1", "mean": 2.19, "tensor": [[2.16, 0, 0], [0, 2.16, 0], [0, 0, 2.25]]}, {"site": "Ga2", "mean": 2.19, "tensor": [[2.21, 0, 0], [0, 2.21, 0], [0, 0, 2.14]]}, {"site": "Ga3", "mean": 2.38, "tensor": [[2.15, 0, 0], [0, 2.15, 0], [0, 0, 2.85]]}, {"site": "Ga4", "mean": 2.24, "tensor": [[2.22, 0, 0], [0, 2.22, 0], [0, 0, 2.29]]}, {"site": "P1", "mean": -1.96, "tensor": [[-2.26, 0, 0], [0, -2.26, 0], [0, 0, -1.35]]}, {"site": "P2", "mean": -2.27, "tensor": [[-2.31, 0, 0], [0, -2.31, 0], [0, 0, -2.2]]}, {"site": "P3", "mean": -2.26, "tensor": [[-2.25, 0, 0], [0, -2.25, 0], [0, 0, -2.28]]}, {"site": "P4", "mean": -2.24, "tensor": [[-2.21, 0, 0], [0, -2.21, 0], [0, 0, -2.3]]}, {"site": "Se", "mean": -2.59, "tensor": [[-2.14, 0, 0], [0, -2.14, 0], [0, 0, -3.49]]}], "infrared_active_frequencies_cm-1": [24, 52, 68, 81, 103, 122, 129, 178, 211, 261, 346, 347, 347, 351, 353, 361, 374, 378], "permittivity_that_each_adds": [1.34, 0.0, 0.04, 0.0, 0.0, 0.05, 0.78, 0.04, 0.03, 0.33, 0.01, 0.03, 0.62, 0.48, 0.18, 0.17, 0.07, 0.0], "other_optical_frequencies_cm-1": [], "highest_polar_longitudinal_frequency_cm-1": 386}, "ground_state": {"method": "r²SCAN", "program": "dft", "energy_above_hull_meV_per_atom": 29, "magnetic_order": "none"}, "notes_on_the_results": {"notes": ["The k-mesh may be coarse for the vibrations. It wasn't refined further, since a small error in their forces would change the static permittivity by under 4%.", "The least direct gap is only 1.20 eV in r²SCAN, whose gaps are usually too narrow, so the electronic permittivity and the figures that follow from it may be too large. In our tests r²SCAN's ε∞ was 7% above measurement in GaAs, but 29% in Cu₂O, whose band edge has d states.", "Of the 4.19 that the ions add to the mean permittivity, 1.34 comes from the vibration at 24 cm⁻¹ (kinetic energy 54% Hg, 28% Ga and 12% P), 0.78 from that at 129 cm⁻¹ (81% Se and 16% Hg) and 0.62 from that at 347 cm⁻¹ (71% P and 29% Ga). The polar vibrations' mean frequency, weighted by what each adds and taken over inverse squares, is 41 cm⁻¹.", "The lowest optical vibration's kinetic energy is 54% Hg, 28% Ga and 12% P, and the highest one's 77% P and 22% Ga.", "The remaining notes are on the crystal's structure and ground state.", "Without spin–orbit coupling, a narrow gap in r²SCAN of a compound of Sb, Te, Hg or Tl can be too wide as well as too narrow."]}, "run_times": {"this_property": ["r²SCAN DFPT Γ-point phonons, permittivity and Born charges with their ground state (10 atoms, 128 k-points, 1,024-point k-mesh for the density and further k-points of its own for the field's response): 2.3 min on 16 vCPUs (AMD EPYC)."]}}